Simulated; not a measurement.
{"series": "The open step along [11-2] on Ni(111)", "what_changes": "the terraces' width", "about": "These values are gathered from the members' own records, and the series may have further members that aren't given here. A pair of members is compared in the methods that have both. The methods disagree on it if two put it in opposite orders, each by more than any stated margin, and it's otherwise too close to tell if one is within that margin. Signs are counted likewise. A percentage is null where the mean size is within the margin. Agreement between methods doesn't show that they're right.", "quantities": [{"quantity": "the step's energy, in meV/Å", "methods_and_checks": ["Single points in VASP on PBEsol's structures, each stretched to the method's own bulk lattice, at 0 K and with no reconstruction. The slabs are about 18 Å thick, with 0.3 eV of smearing. The method missed our check against 13 measured step energies: r²SCAN+rVV10 was within 20% on Cu, Ag, Pt and Pb, but far off on TiN(111) and Nb(110). Its dipoles were 28% and 76% under two measured ones."], "members": [{"member": "4.9 Å, on (132)", "r²SCAN+rVV10": 212.2, "PBEsol": 206.3, "RPBE": 162.1, "LDA": 221.0}, {"member": "7.3 Å, on (243)", "r²SCAN+rVV10": 208.2, "PBEsol": 202.5, "RPBE": 158.9, "LDA": 216.7}, {"member": "9.8 Å, on (354)", "r²SCAN+rVV10": 208.3, "PBEsol": 201.4, "RPBE": 158.2, "LDA": 215.3}, {"member": "12.2 Å, on (465)", "r²SCAN+rVV10": 208.7, "PBEsol": 201.5, "RPBE": 157.7, "LDA": 215.7}], "agreement": {"margin": 3.0, "all methods": {"on_each_member's_sign": {"agree": 4, "disagree": 0}, "on_each_pair's_order": {"agree": 3, "disagree": 0, "too_close_to_tell": 3}}, "PBEsol against r²SCAN+rVV10": {"on_each_member's_sign": {"agree": 4, "disagree": 0}, "on_each_pair's_order": {"agree": 3, "disagree": 0, "too_close_to_tell": 3}, "mean_difference": -6.42, "mean_absolute_difference_as_percent_of_the_mean_size": 3.1, "mean_absolute_difference_in_changes_between_members_as_percent_of_their_mean_size": null}, "RPBE against r²SCAN+rVV10": {"on_each_member's_sign": {"agree": 4, "disagree": 0}, "on_each_pair's_order": {"agree": 3, "disagree": 0, "too_close_to_tell": 3}, "mean_difference": -50.1, "mean_absolute_difference_as_percent_of_the_mean_size": 23.9, "mean_absolute_difference_in_changes_between_members_as_percent_of_their_mean_size": null}, "LDA against r²SCAN+rVV10": {"on_each_member's_sign": {"agree": 4, "disagree": 0}, "on_each_pair's_order": {"agree": 3, "disagree": 0, "too_close_to_tell": 3}, "mean_difference": 7.83, "mean_absolute_difference_as_percent_of_the_mean_size": 3.7, "mean_absolute_difference_in_changes_between_members_as_percent_of_their_mean_size": null}}}, {"quantity": "the step's dipole, in debye for each period", "methods_and_checks": ["Single points in VASP on PBEsol's structures, each stretched to the method's own bulk lattice, at 0 K and with no reconstruction. The slabs are about 18 Å thick, with 0.3 eV of smearing. The method missed our check against 13 measured step energies: r²SCAN+rVV10 was within 20% on Cu, Ag, Pt and Pb, but far off on TiN(111) and Nb(110). Its dipoles were 28% and 76% under two measured ones."], "members": [{"member": "4.9 Å, on (132)", "r²SCAN+rVV10": 0.283, "PBEsol": 0.295, "RPBE": 0.273}, {"member": "7.3 Å, on (243)", "r²SCAN+rVV10": 0.291, "PBEsol": 0.314, "RPBE": 0.287}, {"member": "9.8 Å, on (354)", "PBEsol": 0.319, "RPBE": 0.29, "LDA": 0.308}, {"member": "12.2 Å, on (465)", "r²SCAN+rVV10": 0.318, "RPBE": 0.293}], "agreement": {"margin": 0.02, "all methods": {"on_each_member's_sign": {"agree": 4, "disagree": 0}, "on_each_pair's_order": {"agree": 0, "disagree": 0, "too_close_to_tell": 5}}, "r²SCAN+rVV10 against RPBE": {"on_each_member's_sign": {"agree": 3, "disagree": 0}, "on_each_pair's_order": {"agree": 0, "disagree": 0, "too_close_to_tell": 3}, "mean_difference": 0.013, "mean_absolute_difference_as_percent_of_the_mean_size": 4.6, "mean_absolute_difference_in_changes_between_members_as_percent_of_their_mean_size": null}, "PBEsol against RPBE": {"on_each_member's_sign": {"agree": 3, "disagree": 0}, "on_each_pair's_order": {"agree": 0, "disagree": 0, "too_close_to_tell": 3}, "mean_difference": 0.026, "mean_absolute_difference_as_percent_of_the_mean_size": 9.2, "mean_absolute_difference_in_changes_between_members_as_percent_of_their_mean_size": null}}}]}